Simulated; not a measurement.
{"subject": "Diffusion of Zr along the Σ13 (510)[001] symmetric tilt boundary of Cu (fcc)", "series": ["Solutes and the host's own atoms diffusing along the Σ13 (510)[001] symmetric tilt boundary of Cu (fcc), in which the moving element changes", "Diffusion of Zr along grain boundaries of Cu (fcc), in which the boundary changes", "Diffusion of Zr along the Σ13 (510)[001] symmetric tilt boundary of metals, in which the host changes"], "method": "Plane-wave PAW r²SCAN, at a cutoff of 450 eV, with no spin–orbit coupling, zero-point energy, tunnelling or entropy. The periodic cell has 204 sites and one defect, 9.1 Å from its images. Its size is fixed, as are the atoms at its second boundary, 12.1 Å away. The perfect crystal's cell has 108 sites, and meshes that are about as dense. A learned potential proposed the defect's forms and the hops between them, some of several atoms at once, within about 4.5 Å of the boundary. An optimiser of ours then relaxed on r²SCAN's forces the forms that might be lowest, and the forms and saddles of the lowest routes, aiming at 0.03 eV/Å, on 4 k-points and with a Gaussian smearing of 0.25 eV. Those runs had no spin. It passed by those of the host's hops that the potential, corrected by the case's DFT results, put about 0.3 eV or more under their route's top. For some lesser hop it found only a path that stays under the route's top, and no saddle. Hops in which atoms pass from site to site in a ring round the cell were left out. Each relaxed hop was traced from end to end, in steps that move no atom by more than about 1 Å, so a short one may have no points but its ends and its top. No frequencies were calculated. Each energy is a single point on 25 k-points, with a search for lower electronic states, extrapolated from a smearing of 0.15 eV. There the program solves a few k-points and interpolates to the rest, and the search's trials take a coarser mesh. The other methods are such single points on r²SCAN's deciding structures, on 25 k-points, scaled to their own volume of Cu: PBEsol (360 eV, lengths × 0.9964) and RPBE (360 eV, lengths × 1.0269). Lengths, charges and moments are r²SCAN's. A route is a chain of hops that carries Zr on without end, at least partly along the named direction, and its migration barrier is its highest point over that defect's lowest form. A guest and its vacancy or extra atom travel together, within about half the cell's width, so routes on which they part are left out. Each activation energy counts from the lowest state in its own cell, so where the boundary binds the mover it can have a higher one than the crystal and still carry more. An activation energy adds the cost of forming that defect from the lowest state of Zr in the same cell, with the host's atoms taken from or given to the perfect crystal.", "known_errors": "In random cases without a gap, a second search, twice as hard and on another potential, changed the easiest direction's value by 0.03 eV on average (2% of the mean value), and by over 0.1 eV in 4 of 32, and the other direction's by 0.02 eV on average (1% of the mean value), and by over 0.1 eV in 3 of 32. In tests, mostly of metals' grain boundaries, a new search in a cell of about twice the area changed the easiest direction's value by 0.15 eV on average (8% of the mean value), and by over 0.1 eV in 7 of 12, and the other direction's by 0.13 eV on average (6% of the mean value), and by over 0.1 eV in 3 of 11. One ordered boundary or interface at 0 K isn't a real one, which is more disordered and has many routes.", "lab_check": "This sort missed its lab check, of activation energies in metals. Differences between guests in one metal were off by 0.41 eV, or 148% of their measured size. Differences between metals' self-diffusion were off by 0.50 eV, or 54% of their measured size. Most guests' measurements are of the triple product, which includes segregation, and were compared with the route's top over the guest in the perfect crystal. The median of three of our higher-energy boundaries stood for a polycrystal. Each was taken in its easiest direction, though a real polycrystal needs the harder ones too.", "clean_boundary": {"method": "r²SCAN", "crystal": "fcc", "sigma": 13, "disorientation_deg": 22.62, "energy_J_m2": 0.942, "excess_volume_A": 0.22, "work_of_separation_J_m2": 2.78, "roomiest_hole_radius_A": 2.04, "roomiest_hole_radius_in_the_bulk_A": 1.79, "repeat_in_coincidence_cells": 1, "found_by": "A search of 1,031 trials on interatomic potentials, ranked by the learned PET-MAD, varied the grains' slide, the boundary's number of atoms and its repeat, at the crystal's composition. r²SCAN relaxed the lowest candidates, and this is the lowest of those that ended soundly, or the simplest that ties with it. Another form lies within 3% of its energy."}, "doubts": ["Some of these results are doubtful; see the notes after them."], "in_the_perfect_crystal": [{"defect": "Zr on a site", "searched": {"PET-MAD": {"starts": 5, "forms": 1}, "r²SCAN": {"forms": 1}}, "forms": [{"form": "A", "Zr": {"neighbours_A": {"Cu": [2.63, 2.63, 2.63, 2.63, 2.63, 2.63, 2.63, 2.63, 2.63, 2.63, 2.64, 2.64]}, "next_atom_beyond_those_A": 3.56, "Voronoi_volume_A3": 12.9, "from_the_nearest_Cu_site_A": 0.0, "Bader_charge_e": 1.51}, "over_the_lowest_form_eV": {"r²SCAN": 0.0}}], "lowest_form_over_the_lowest_state_of_Zr_here_eV": {"r²SCAN": 0.0, "PBEsol": 0.0, "RPBE": 0.0}}, {"defect": "Zr in place of Cu, with one Cu vacancy", "searched": {"PET-MAD": {"starts": 20, "forms": 6, "paths": 9}, "r²SCAN": {"forms": 2, "paths": 2}}, "forms": [{"form": "A", "Zr": {"neighbours_A": {"Cu": [2.57, 2.57, 2.57, 2.57, 2.64, 2.64, 2.74, 2.74, 2.74, 2.74, 2.83]}, "next_atom_beyond_those_A": 3.25, "Voronoi_volume_A3": 14.6, "from_the_nearest_Cu_site_A": 0.35, "Bader_charge_e": 1.55}, "emptiest_Cu_site_before_it_was_emptied": {"neighbours_A": {"Cu": [2.53, 2.53, 2.53, 2.53, 2.53, 2.53, 2.53, 2.53, 2.53, 2.53, 2.53, 2.53]}, "next_atom_beyond_those_A": 3.58, "Voronoi_volume_A3": 11.4}, "nearest_atom_to_that_site_now_A": 2.18, "Zr_to_that_A": 2.18, "over_the_lowest_form_eV": {"r²SCAN": 0.0}}, {"form": "B", "Zr": {"neighbours_A": {"Cu": [2.62, 2.63, 2.63, 2.63, 2.63, 2.63, 2.63, 2.64, 2.64, 2.64, 2.65, 2.65]}, "next_atom_beyond_those_A": 3.54, "Voronoi_volume_A3": 12.9, "from_the_nearest_Cu_site_A": 0.03, "Bader_charge_e": 1.51}, "emptiest_Cu_site_before_it_was_emptied": {"neighbours_A": {"Cu": [2.53, 2.53, 2.53, 2.53, 2.53, 2.53, 2.53, 2.53, 2.53, 2.53, 2.53, 2.53]}, "next_atom_beyond_those_A": 3.58, "Voronoi_volume_A3": 11.4}, "nearest_atom_to_that_site_now_A": 2.42, "Zr_to_that_A": 4.36, "over_the_lowest_form_eV": {"r²SCAN": 0.24}}], "lowest_form_over_the_lowest_state_of_Zr_here_eV": {"r²SCAN": 0.86, "PBEsol": 0.96, "RPBE": 0.81}, "main_hops": [{"hop": 1, "between_forms": ["A", "A"], "atoms_that_move_A": [["Zr", 1.84]], "Zr_at_the_top": {"neighbours_A": {"Cu": [2.49, 2.49, 2.5, 2.5, 2.8, 2.81, 2.81, 2.81]}, "next_atom_beyond_those_A": 3.27, "Voronoi_volume_A3": 15.7, "Bader_charge_e": 1.59}, "top_over_its_two_ends_eV": {"r²SCAN": [0.28, 0.28]}, "top_over_the_lowest_form_eV": {"r²SCAN": 0.28}}, {"hop": 2, "between_forms": ["A", "B"], "atoms_that_move_A": [["Cu", 2.4]], "Cu_at_the_top": {"neighbours_A": {"Cu": [2.33, 2.34, 2.35, 2.35]}, "next_atom_beyond_those_A": 2.7, "Voronoi_volume_A3": 14.4, "Bader_charge_e": -0.0}, "top_over_its_two_ends_eV": {"r²SCAN": [0.7, 0.45]}, "top_over_the_lowest_form_eV": {"r²SCAN": 0.7}}], "lowest_route_in_any_direction": {"hops_in_a_repeat": 7, "repeat_A": 2.53, "highest_hop": 2, "migration_barrier_eV": {"r²SCAN": 0.7, "PBEsol": 0.71, "RPBE": 0.58}}}, {"defect": "Zr as an interstitial, or on a site beside an interstitial Cu atom", "not_calculated": "The learned potential put this defect's forms, and any routes that it found, over 1 eV above another's."}], "at_the_boundary": [{"defect": "Zr on a site", "searched": {"PET-MAD": {"starts": 31, "forms": 15}, "r²SCAN": {"forms": 1}}, "forms": [{"form": "A", "Zr": {"height_A": 0.0, "neighbours_A": {"Cu": [2.73, 2.73, 2.74, 2.74, 2.75, 2.75, 2.91, 2.91, 2.94, 2.94, 2.94, 2.94, 2.95, 2.96]}, "next_atom_beyond_those_A": 3.55, "Voronoi_volume_A3": 15.8, "from_the_nearest_Cu_site_A": 0.04, "Bader_charge_e": 1.66}, "over_the_lowest_form_eV": {"r²SCAN": 0.0}}], "lowest_form_over_the_lowest_state_of_Zr_here_eV": {"r²SCAN": 0.0, "PBEsol": 0.0, "RPBE": 0.0}}, {"defect": "Zr in place of Cu, with one Cu vacancy", "searched": {"PET-MAD": {"starts": 292, "forms": 235, "paths": 414}, "r²SCAN": {"forms": 30, "paths": 20, "further_tops_looked_at": 7}}, "forms": [{"form": "A", "Zr": {"height_A": 0.0, "neighbours_A": {"Cu": [2.72, 2.73, 2.75, 2.75, 2.75, 2.75, 2.9, 2.91, 2.93, 2.94, 2.94, 2.94, 2.94, 2.94]}, "next_atom_beyond_those_A": 3.56, "Voronoi_volume_A3": 15.8, "from_the_nearest_Cu_site_A": 0.06, "Bader_charge_e": 1.66}, "emptiest_Cu_site_before_it_was_emptied": {"height_A": 0.0, "neighbours_A": {"Cu": [2.37, 2.37, 2.37, 2.37, 2.38, 2.38, 2.41, 2.41, 2.51, 2.51]}, "next_atom_beyond_those_A": 3.21, "Voronoi_volume_A3": 10.6}, "nearest_atom_to_that_site_now_A": 2.13, "Zr_to_that_A": 6.47, "over_the_lowest_form_eV": {"r²SCAN": 0.0}}, {"form": "B", "Zr": {"height_A": 0.0, "neighbours_A": {"Cu": [2.72, 2.73, 2.74, 2.74, 2.75, 2.75, 2.9, 2.9, 2.91, 2.92, 2.93, 2.93, 2.95, 2.96]}, "next_atom_beyond_those_A": 3.51, "Voronoi_volume_A3": 15.7, "from_the_nearest_Cu_site_A": 0.05, "Bader_charge_e": 1.66}, "emptiest_Cu_site_before_it_was_emptied": {"height_A": 0.0, "neighbours_A": {"Cu": [2.37, 2.37, 2.37, 2.37, 2.38, 2.38, 2.41, 2.41, 2.51, 2.51]}, "next_atom_beyond_those_A": 3.21, "Voronoi_volume_A3": 10.6}, "nearest_atom_to_that_site_now_A": 2.17, "Zr_to_that_A": 4.05, "over_the_lowest_form_eV": {"r²SCAN": 0.1}}, {"form": "C", "Zr": {"height_A": 0.0, "neighbours_A": {"Cu": [2.71, 2.74, 2.75, 2.84, 2.84, 2.85, 2.85, 2.88, 2.89, 2.98, 2.98, 3.03, 3.03]}, "next_atom_beyond_those_A": 3.36, "Voronoi_volume_A3": 17.3, "from_the_nearest_Cu_site_A": 0.16, "Bader_charge_e": 1.66}, "emptiest_Cu_site_before_it_was_emptied": {"height_A": 0.0, "neighbours_A": {"Cu": [2.56, 2.56, 2.56, 2.56, 2.6, 2.6, 2.62, 2.62, 2.62, 2.62, 2.67, 2.67]}, "next_atom_beyond_those_A": 3.58, "Voronoi_volume_A3": 12.6}, "nearest_atom_to_that_site_now_A": 2.41, "Zr_to_that_A": 2.41, "over_the_lowest_form_eV": {"r²SCAN": 0.91}}, {"form": "D", "Zr": {"height_A": 0.06, "neighbours_A": {"Cu": [2.68, 2.73, 2.73, 2.73, 2.73, 2.75, 2.75, 2.78, 2.79, 2.8, 2.88, 2.9, 3.14]}, "next_atom_beyond_those_A": 3.4, "Voronoi_volume_A3": 15.0, "from_the_nearest_Cu_site_A": 0.27, "Bader_charge_e": 1.59}, "emptiest_Cu_site_before_it_was_emptied": {"height_A": 1.16, "neighbours_A": {"Cu": [2.31, 2.36, 2.41, 2.42, 2.42, 2.5, 2.56, 2.56, 2.65, 2.65]}, "next_atom_beyond_those_A": 3.36, "Voronoi_volume_A3": 11.9}, "nearest_atom_to_that_site_now_A": 2.12, "Zr_to_that_A": 4.86, "over_the_lowest_form_eV": {"r²SCAN": 1.15}}, {"form": "E", "Zr": {"height_A": 0.01, "neighbours_A": {"Cu": [2.68, 2.69, 2.7, 2.71, 2.73, 2.75, 2.86, 2.87, 2.96, 2.99, 2.99, 3.14, 3.18, 3.26]}, "next_atom_beyond_those_A": 3.81, "Voronoi_volume_A3": 17.2, "from_the_nearest_Cu_site_A": 0.46, "Bader_charge_e": 1.61}, "emptiest_Cu_site_before_it_was_emptied": {"height_A": 0.0, "neighbours_A": {"Cu": [2.56, 2.56, 2.65, 2.65, 2.65, 2.65, 2.84, 2.84, 2.92, 2.92, 2.92, 2.92, 3.0, 3.0]}, "next_atom_beyond_those_A": 3.58, "Voronoi_volume_A3": 14.6}, "nearest_atom_to_that_site_now_A": 2.11, "Zr_to_that_A": 2.11, "over_the_lowest_form_eV": {"r²SCAN": 1.35}}, {"form": "F", "Zr": {"height_A": 2.27, "neighbours_A": {"Cu": [2.58, 2.58, 2.64, 2.64, 2.85, 2.85, 2.87, 2.87, 2.88, 2.88, 3.05, 3.05, 3.15]}, "next_atom_beyond_those_A": 3.44, "Voronoi_volume_A3": 16.1, "from_the_nearest_Cu_site_A": 0.69, "Bader_charge_e": 1.63}, "emptiest_Cu_site_before_it_was_emptied": {"height_A": 3.81, "neighbours_A": {"Cu": [2.44, 2.46, 2.46, 2.51, 2.51, 2.52, 2.52, 2.55, 2.55, 2.55, 2.64, 2.64]}, "next_atom_beyond_those_A": 3.46, "Voronoi_volume_A3": 11.4}, "nearest_atom_to_that_site_now_A": 1.76, "Zr_to_that_A": 1.76, "over_the_lowest_form_eV": {"r²SCAN": 1.8}}, {"form": "G", "Zr": {"height_A": 1.67, "neighbours_A": {"Cu": [2.57, 2.58, 2.6, 2.6, 2.64, 2.64, 2.65, 2.65, 2.74, 2.75, 2.75, 2.77]}, "next_atom_beyond_those_A": 3.35, "Voronoi_volume_A3": 13.3, "from_the_nearest_Cu_site_A": 0.12, "Bader_charge_e": 1.52}, "emptiest_Cu_site_before_it_was_emptied": {"height_A": 1.16, "neighbours_A": {"Cu": [2.31, 2.36, 2.41, 2.42, 2.42, 2.5, 2.56, 2.56, 2.65, 2.65]}, "next_atom_beyond_those_A": 3.36, "Voronoi_volume_A3": 11.9}, "nearest_atom_to_that_site_now_A": 1.91, "Zr_to_that_A": 3.81, "over_the_lowest_form_eV": {"r²SCAN": 2.07}}, {"form": "H", "Zr": {"height_A": 3.45, "neighbours_A": {"Cu": [2.54, 2.58, 2.59, 2.64, 2.7, 2.71, 2.72, 2.74, 2.8, 2.86, 2.92, 3.06]}, "next_atom_beyond_those_A": 3.2, "Voronoi_volume_A3": 14.9, "from_the_nearest_Cu_site_A": 0.4, "Bader_charge_e": 1.57}, "emptiest_Cu_site_before_it_was_emptied": {"height_A": 3.81, "neighbours_A": {"Cu": [2.44, 2.46, 2.46, 2.51, 2.51, 2.52, 2.52, 2.55, 2.55, 2.55, 2.64, 2.64]}, "next_atom_beyond_those_A": 3.46, "Voronoi_volume_A3": 11.4}, "nearest_atom_to_that_site_now_A": 2.12, "Zr_to_that_A": 2.12, "over_the_lowest_form_eV": {"r²SCAN": 2.1}}, {"form": "I", "Zr": {"height_A": 3.73, "neighbours_A": {"Cu": [2.5, 2.57, 2.59, 2.59, 2.65, 2.68, 2.74, 2.76, 2.81, 2.83, 2.9, 3.17, 3.28]}, "next_atom_beyond_those_A": 3.64, "Voronoi_volume_A3": 14.9, "from_the_nearest_Cu_site_A": 0.42, "Bader_charge_e": 1.55}, "emptiest_Cu_site_before_it_was_emptied": {"height_A": 3.49, "neighbours_A": {"Cu": [2.49, 2.5, 2.51, 2.51, 2.51, 2.51, 2.52, 2.52, 2.57, 2.57, 2.57, 2.65]}, "next_atom_beyond_those_A": 3.45, "Voronoi_volume_A3": 11.5}, "nearest_atom_to_that_site_now_A": 2.09, "Zr_to_that_A": 2.09, "over_the_lowest_form_eV": {"r²SCAN": 2.36}}], "main_hops": [{"hop": 1, "between_forms": ["C", "E"], "atoms_that_move_A": [["Zr", 1.96]], "Zr_at_the_top": {"height_A": 0.0, "neighbours_A": {"Cu": [2.66, 2.66, 2.66, 2.66, 2.81, 2.86, 2.87, 2.87, 2.9]}, "next_atom_beyond_those_A": 3.27, "Voronoi_volume_A3": 18.1, "Bader_charge_e": 1.62}, "top_over_its_two_ends_eV": {"r²SCAN": [0.51, 0.06]}, "top_over_the_lowest_form_eV": {"r²SCAN": 1.42}}, {"hop": 2, "between_forms": ["one that isn't listed", "one that isn't listed"], "atoms_that_move_A": [["Cu", 1.66], ["Cu", 1.66], ["Cu", 1.06]], "Cu_at_the_top": {"height_A": 0.5, "neighbours_A": {"Cu": [2.36, 2.38, 2.42, 2.44, 2.46, 2.5, 2.54, 2.65, 2.82, 2.87, 2.93]}, "next_atom_beyond_those_A": 3.18, "Voronoi_volume_A3": 12.6, "Bader_charge_e": 0.02}, "top_over_the_lowest_form_eV": {"r²SCAN": 1.48}}, {"hop": 3, "between_forms": ["D", "E"], "atoms_that_move_A": [["Cu", 2.16]], "Cu_at_the_top": {"height_A": 0.84, "neighbours_A": {"Cu": [2.29, 2.36, 2.38, 2.51, 2.53]}, "next_atom_beyond_those_A": 2.79, "Voronoi_volume_A3": 15.4, "Bader_charge_e": 0.04}, "top_over_its_two_ends_eV": {"r²SCAN": [0.42, 0.22]}, "top_over_the_lowest_form_eV": {"r²SCAN": 1.57}}, {"hop": 4, "between_forms": ["H", "I"], "atoms_that_move_A": [["Zr", 1.7]], "Zr_at_the_top": {"height_A": 3.61, "neighbours_A": {"Cu": [2.46, 2.52, 2.55, 2.65, 2.65, 2.74, 2.88, 2.95, 3.02, 3.06]}, "next_atom_beyond_those_A": 3.14, "Voronoi_volume_A3": 15.7, "Bader_charge_e": 1.58}, "top_over_its_two_ends_eV": {"r²SCAN": [0.31, 0.06]}, "top_over_the_lowest_form_eV": {"r²SCAN": 2.42}}, {"hop": 5, "between_forms": ["I", "one that isn't listed"], "atoms_that_move_A": [["Cu", 2.27], ["Cu", 2.24]], "Cu_at_the_top": {"height_A": 0.17, "neighbours_A": {"Cu": [2.31, 2.33, 2.34, 2.41, 2.45, 2.47, 2.49, 2.54, 2.55]}, "next_atom_beyond_those_A": 2.97, "Voronoi_volume_A3": 11.8, "Bader_charge_e": -0.01}, "top_over_the_lowest_form_eV": {"r²SCAN": 2.58}}, {"hop": 6, "between_forms": ["G", "F"], "atoms_that_move_A": [["Cu", 2.48], ["Cu", 2.22]], "Cu_at_the_top": {"height_A": 3.32, "neighbours_A": {"Cu": [2.29, 2.29, 2.46, 2.47, 2.57, 2.57, 2.58], "Zr": [2.59]}, "next_atom_beyond_those_A": 3.16, "Voronoi_volume_A3": 13.3, "Bader_charge_e": -0.16}, "top_over_its_two_ends_eV": {"r²SCAN": [0.51, 0.78]}, "top_over_the_lowest_form_eV": {"r²SCAN": 2.59}}], "lowest_route_along_[001]": {"hops_in_a_repeat": 10, "repeat_A": {"[001]": 3.58, "[1-50]": 0.0}, "highest_hop": 3, "migration_barrier_eV": {"r²SCAN": 1.57, "PBEsol": 1.66, "RPBE": 1.39}}, "lowest_route_along_[1-50]": {"hops_in_a_repeat": 26, "repeat_A": {"[001]": 3.58, "[1-50]": 9.12}, "highest_hop": 6, "migration_barrier_eV": {"r²SCAN": 2.59, "PBEsol": 2.63, "RPBE": 2.17}}}, {"defect": "Zr as an interstitial, or on a site beside an interstitial Cu atom", "searched": {"PET-MAD": {"starts": 180, "forms": 155, "paths": 552}, "r²SCAN": {"forms": 19, "paths": 9, "further_tops_looked_at": 14}}, "forms": [{"form": "A", "Zr": {"height_A": 0.0, "neighbours_A": {"Cu": [2.71, 2.71, 2.71, 2.75, 2.76, 2.77, 2.91, 2.92, 2.92, 2.93, 2.95, 2.97, 2.99, 2.99]}, "next_atom_beyond_those_A": 3.36, "Voronoi_volume_A3": 15.8, "from_the_nearest_Cu_site_A": 0.07, "Bader_charge_e": 1.65}, "Cu_atom_farthest_off_a_site": {"height_A": 0.06, "neighbours_A": {"Cu": [2.3, 2.33, 2.34, 2.35, 2.35, 2.35, 2.39, 2.46, 2.64, 2.66, 2.81]}, "next_atom_beyond_those_A": 3.62, "Voronoi_volume_A3": 10.5, "from_the_nearest_Cu_site_A": 1.82}, "Zr_to_that_A": 4.19, "host_atoms_well_off_their_sites": 1, "over_the_lowest_form_eV": {"r²SCAN": 0.0}}, {"form": "B", "Zr": {"height_A": 0.0, "neighbours_A": {"Cu": [2.45, 2.61, 2.61, 2.76, 2.77, 2.91, 2.91, 2.91, 2.92, 2.99, 2.99, 2.99, 3.0, 3.05, 3.06, 3.26]}, "next_atom_beyond_those_A": 3.63, "Voronoi_volume_A3": 15.1, "from_the_nearest_Cu_site_A": 0.34, "Bader_charge_e": 1.63}, "Cu_atom_farthest_off_a_site": {"height_A": 0.01, "neighbours_A": {"Cu": [2.27, 2.28, 2.39, 2.39, 2.39, 2.39, 2.4, 2.4, 2.76, 2.79], "Zr": [2.45]}, "next_atom_beyond_those_A": 3.41, "Voronoi_volume_A3": 10.4, "from_the_nearest_Cu_site_A": 1.97}, "Zr_to_that_A": 2.45, "host_atoms_well_off_their_sites": 1, "over_the_lowest_form_eV": {"r²SCAN": 0.43}}, {"form": "C", "Zr": {"height_A": 0.04, "neighbours_A": {"Cu": [2.69, 2.7, 2.72, 2.72, 2.76, 2.76, 2.77, 2.78, 2.78, 2.79, 2.89, 2.9, 3.12, 3.36, 3.49]}, "next_atom_beyond_those_A": 3.84, "Voronoi_volume_A3": 15.1, "from_the_nearest_Cu_site_A": 0.26, "Bader_charge_e": 1.58}, "Cu_atom_farthest_off_a_site": {"height_A": 0.03, "neighbours_A": {"Cu": [2.27, 2.33, 2.34, 2.36, 2.38, 2.39, 2.44, 2.47, 2.58, 2.67, 2.76]}, "next_atom_beyond_those_A": 3.62, "Voronoi_volume_A3": 10.6, "from_the_nearest_Cu_site_A": 1.83}, "Zr_to_that_A": 3.84, "host_atoms_well_off_their_sites": 1, "over_the_lowest_form_eV": {"r²SCAN": 0.77}}, {"form": "D", "Zr": {"height_A": 0.06, "neighbours_A": {"Cu": [2.52, 2.57, 2.57, 2.59, 2.59, 2.59, 2.6, 2.6, 2.6, 2.64, 2.73]}, "next_atom_beyond_those_A": 3.1, "Voronoi_volume_A3": 12.8, "from_the_nearest_Cu_site_A": 0.14, "Bader_charge_e": 1.49}, "Cu_atom_farthest_off_a_site": {"height_A": 0.16, "neighbours_A": {"Cu": [2.3, 2.32, 2.4, 2.41, 2.43, 2.49, 2.5, 2.53, 2.66, 2.89], "Zr": [2.6]}, "next_atom_beyond_those_A": 3.59, "Voronoi_volume_A3": 11.2, "from_the_nearest_Cu_site_A": 1.72}, "Zr_to_that_A": 2.6, "host_atoms_well_off_their_sites": 1, "over_the_lowest_form_eV": {"r²SCAN": 2.34}}, {"form": "E", "Zr": {"height_A": 1.3, "neighbours_A": {"Cu": [2.58, 2.59, 2.6, 2.62, 2.72, 2.73, 2.77, 2.81, 2.83, 2.88, 2.94, 2.95]}, "next_atom_beyond_those_A": 3.38, "Voronoi_volume_A3": 15.0, "from_the_nearest_Cu_site_A": 0.59, "Bader_charge_e": 1.59}, "Cu_atom_farthest_off_a_site": {"height_A": 0.13, "neighbours_A": {"Cu": [2.29, 2.29, 2.32, 2.36, 2.37, 2.38, 2.41, 2.57, 2.75, 2.84]}, "next_atom_beyond_those_A": 3.45, "Voronoi_volume_A3": 11.2, "from_the_nearest_Cu_site_A": 1.56}, "Zr_to_that_A": 4.12, "host_atoms_well_off_their_sites": 4, "over_the_lowest_form_eV": {"r²SCAN": 2.39}}], "main_hops": [{"hop": 1, "between_forms": ["C", "B"], "atoms_that_move_A": [["Cu", 2.73], ["Zr", 2.14], ["Cu", 2.07], ["Cu", 1.91]], "Zr_at_the_top": {"height_A": 0.0, "neighbours_A": {"Cu": [2.64, 2.65, 2.66, 2.68, 2.68, 2.73, 2.81, 2.85, 2.92, 2.92]}, "next_atom_beyond_those_A": 3.49, "Voronoi_volume_A3": 16.6, "Bader_charge_e": 1.6}, "top_over_its_two_ends_eV": {"r²SCAN": [0.51, 0.86]}, "top_over_the_lowest_form_eV": {"r²SCAN": 1.28}}, {"hop": 2, "between_forms": ["one that isn't listed", "one that isn't listed"], "atoms_that_move_A": [["Zr", 1.94], ["Cu", 1.85], ["Cu", 1.18]], "Zr_at_the_top": {"height_A": 1.77, "neighbours_A": {"Cu": [2.48, 2.55, 2.6, 2.63, 2.64, 2.75, 2.76, 2.77, 2.87]}, "next_atom_beyond_those_A": 3.15, "Voronoi_volume_A3": 15.4, "Bader_charge_e": 1.57}, "top_over_the_lowest_form_eV": {"r²SCAN": 2.76}}, {"hop": 3, "between_forms": ["E", "D"], "atoms_that_move_A": [["Cu", 2.31], ["Cu", 2.06], ["Zr", 1.83], ["Cu", 0.9], ["Cu", 0.86]], "Zr_at_the_top": {"height_A": 0.4, "neighbours_A": {"Cu": [2.51, 2.53, 2.65, 2.66, 2.66, 2.7, 2.72, 2.72, 2.76, 2.8, 2.84, 2.87]}, "next_atom_beyond_those_A": 3.37, "Voronoi_volume_A3": 14.0, "Bader_charge_e": 1.55}, "top_over_its_two_ends_eV": {"r²SCAN": [0.45, 0.5]}, "top_over_the_lowest_form_eV": {"r²SCAN": 2.84}}], "lowest_route_along_[001]": {"hops_in_a_repeat": 5, "repeat_A": {"[001]": 3.58, "[1-50]": 0.0}, "highest_hop": 1, "migration_barrier_eV": {"r²SCAN": 1.28, "PBEsol": 1.33, "RPBE": 1.15}}, "lowest_route_along_[1-50]": {"hops_in_a_repeat": 17, "repeat_A": {"[001]": 3.58, "[1-50]": 9.12}, "highest_hop": 3, "migration_barrier_eV": {"r²SCAN": 2.84, "PBEsol": 2.9, "RPBE": 2.38}}}], "result": {"in the perfect crystal": {"carried_in_r²SCAN_by": "Zr in place of Cu, with one Cu vacancy", "activation_energy_eV": {"r²SCAN": 1.56, "PBEsol": 1.67, "RPBE": 1.38}}, "along [001]": {"carried_in_r²SCAN_by": "Zr as an interstitial, or on a site beside an interstitial Cu atom", "activation_energy_eV": {"r²SCAN": 1.57, "PBEsol": 1.62, "RPBE": 1.41}}, "along [1-50]": {"carried_in_r²SCAN_by": "Zr in place of Cu, with one Cu vacancy", "activation_energy_eV": {"r²SCAN": 2.85, "PBEsol": 2.91, "RPBE": 2.39}}, "segregation_energy_eV_negative_if_bound": {"r²SCAN": -1.86, "PBEsol": -1.83, "RPBE": -1.49}, "easiest_top_over_the_lowest_state_in_the_perfect_crystal_eV": {"r²SCAN": -0.29, "PBEsol": -0.21, "RPBE": -0.08}, "easiest_direction_less_the_perfect_crystal_eV": {"r²SCAN": 0.02, "PBEsol": -0.05, "RPBE": 0.03}, "agreement": "In r²SCAN, PBEsol and RPBE the difference is within 0.05 eV of zero.", "with_the_segregation_energy_counted": {"about": "That difference plus the segregation energy is the change in the activation energy of the flux of Zr, while it's dilute and in equilibrium with the perfect crystal. A strongly bound one soon fills its sites, and then gains less.", "easiest_direction_less_the_perfect_crystal_eV": {"r²SCAN": -1.84, "PBEsol": -1.88, "RPBE": -1.46}, "agreement": "The methods agree on the sign. In r²SCAN, PBEsol and RPBE that flux has a lower activation energy along the boundary. They span 0.42 eV, or 22% of the largest."}, "log10_rates": {"about": "The common logarithm of (kT/h) exp(−E/kT), per second, with that activation energy as E. The prefactor is assumed, and entropies and correlation are left out, so it may be off by a few powers of ten.", "at_100_C": {"easiest direction": {"r²SCAN": -8.3, "PBEsol": -9.0, "RPBE": -6.2, "spread": 2.8}, "perfect crystal": {"r²SCAN": -8.2, "PBEsol": -9.7, "RPBE": -5.7, "spread": 4.0}}, "at_400_C": {"easiest direction": {"r²SCAN": 1.4, "PBEsol": 1.0, "RPBE": 2.6, "spread": 1.6}, "perfect crystal": {"r²SCAN": 1.5, "PBEsol": 0.6, "RPBE": 2.8, "spread": 2.2}}}}, "structures": {"of": "Zr as an interstitial, or on a site beside an interstitial Cu atom, at the boundary, relaxed in r²SCAN", "cell_A": [[10.727, 0.0, 0.0], [0.0, 9.1162, 0.0], [0.0, 0.0, 24.288]], "boundary_at_z_A": 12.14, "symbols": "Cu Cu Cu Cu Cu Cu Cu Cu Cu Cu Cu Cu Cu Cu Cu Cu Cu Cu Cu Cu Cu Cu Cu Cu Cu Cu Cu Cu Cu Cu Cu Cu Cu Cu Cu Cu Cu Cu Cu Cu Cu Cu Cu Cu Cu Cu Cu Cu Cu Cu Cu Cu Cu Cu Cu Cu Cu Cu Cu Cu Cu Cu Cu Cu Cu Cu Cu Cu Cu Cu Cu Cu Cu Cu Cu Cu Cu Cu Cu Cu Cu Cu Cu Cu Cu Cu Cu Cu Cu Cu Cu Cu Cu Cu Cu Cu Cu Cu Cu Cu Cu Cu Cu Cu Cu Cu Cu Cu Cu Cu Cu Cu Cu Cu Cu Cu Cu Cu Cu Cu Cu Cu Cu Cu Cu Cu Cu Cu Cu Cu Cu Cu Cu Cu Cu Cu Cu Cu Cu Cu Cu Cu Cu Cu Cu Cu Cu Cu Cu Cu Cu Cu Cu Cu Cu Cu Cu Cu Cu Cu Cu Cu Cu Cu Cu Cu Cu Cu Cu Cu Cu Cu Cu Cu Cu Cu Cu Cu Cu Cu Cu Cu Cu Cu Cu Cu Cu Cu Cu Cu Cu Cu Cu Cu Cu Cu Cu Cu Cu Cu Cu Cu Cu Cu Zr", "lowest_form_A": [[2.68, 0.61, 0.0], [0.89, 7.96, 0.0], [2.68, 6.13, 0.0], [0.89, 4.29, 0.0], [2.68, 2.72, 1.16], [0.89, 0.92, 1.52], [2.68, 8.12, 1.77], [0.89, 6.4, 1.9], [0.89, 6.4, 22.39], [2.68, 8.12, 22.52], [0.89, 0.92, 22.77], [2.68, 2.72, 23.13], [6.26, 0.61, 0.0], [4.47, 7.96, 0.0], [6.26, 6.13, 0.0], [4.47, 4.29, 0.0], [6.26, 2.72, 1.16], [4.47, 0.92, 1.52], [6.26, 8.12, 1.77], [4.47, 6.4, 1.9], [4.47, 6.4, 22.39], [6.26, 8.12, 22.52], [4.47, 0.92, 22.77], [6.26, 2.72, 23.13], [9.83, 0.61, 0.0], [8.04, 7.96, 0.0], [9.83, 6.13, 0.0], [8.04, 4.29, 0.0], [9.83, 2.72, 1.16], [8.04, 0.92, 1.52], [9.83, 8.12, 1.77], [8.04, 6.4, 1.9], [8.04, 6.4, 22.39], [9.83, 8.12, 22.52], [8.04, 0.92, 22.77], [9.83, 2.72, 23.13], [2.68, 4.81, 2.23], [0.9, 3.08, 2.73], [2.69, 1.21, 3.14], [0.9, 8.51, 3.47], [2.69, 6.78, 3.8], [0.9, 5.11, 4.1], [2.69, 3.37, 4.43], [0.9, 1.58, 4.8], [2.69, 8.91, 5.18], [0.91, 7.14, 5.56], [2.71, 5.4, 5.9], [0.91, 3.67, 6.19], [2.69, 1.94, 6.53], [0.91, 0.19, 6.88], [2.69, 7.5, 7.28], [0.93, 5.7, 7.62], [2.69, 3.98, 8.03], [0.91, 2.3, 8.3], [2.68, 0.55, 8.62], [0.9, 7.88, 8.93], [2.63, 6.02, 9.39], [0.87, 4.28, 9.87], [2.66, 2.64, 10.21], [0.9, 0.93, 10.33], [2.66, 8.15, 10.65], [0.72, 6.43, 10.95], [0.84, 8.49, 12.15], [2.66, 1.06, 12.15], [0.86, 2.78, 12.14], [4.4, 2.74, 12.14], [0.68, 6.42, 13.33], [2.65, 8.16, 13.65], [0.9, 0.95, 13.96], [2.66, 2.66, 14.08], [0.86, 4.29, 14.41], [2.6, 6.03, 14.9], [0.9, 7.9, 15.37], [2.68, 0.57, 15.67], [0.9, 2.31, 15.99], [2.69, 3.99, 16.26], [0.93, 5.72, 16.69], [2.69, 7.52, 17.01], [0.91, 0.2, 17.41], [2.69, 1.96, 17.76], [0.91, 3.68, 18.1], [2.72, 5.41, 18.38], [0.91, 7.16, 18.73], [2.69, 8.92, 19.1], [0.9, 1.59, 19.5], [2.69, 3.38, 19.86], [0.9, 5.12, 20.19], [2.69, 6.78, 20.49], [0.9, 8.51, 20.82], [2.69, 1.22, 21.15], [0.9, 3.09, 21.56], [2.68, 4.81, 22.06], [6.26, 4.81, 2.23], [4.47, 3.08, 2.73], [6.26, 1.21, 3.14], [4.47, 8.51, 3.48], [6.26, 6.78, 3.8], [4.47, 5.11, 4.09], [6.25, 3.38, 4.42], [4.47, 1.58, 4.8], [6.25, 8.9, 5.2], [4.48, 7.14, 5.58], [6.25, 5.4, 5.91], [4.47, 3.69, 6.21], [6.25, 1.96, 6.51], [4.47, 0.18, 6.9], [6.25, 7.5, 7.32], [4.49, 5.71, 7.73], [6.26, 3.98, 8.02], [4.46, 2.3, 8.31], [6.26, 0.6, 8.57], [4.45, 7.89, 8.96], [6.33, 6.01, 9.47], [4.47, 4.26, 9.9], [6.26, 2.63, 10.16], [4.46, 0.93, 10.34], [6.3, 8.3, 10.5], [4.44, 6.42, 10.93], [4.53, 8.49, 12.16], [6.31, 1.14, 12.14], [6.13, 4.36, 11.99], [6.4, 6.64, 12.21], [4.41, 6.45, 13.4], [6.28, 8.35, 13.82], [4.46, 0.96, 13.95], [6.27, 2.7, 14.05], [4.47, 4.28, 14.38], [6.35, 6.04, 14.8], [4.45, 7.92, 15.34], [6.26, 0.64, 15.72], [4.47, 2.33, 15.98], [6.26, 4.0, 16.25], [4.49, 5.73, 16.54], [6.26, 7.52, 16.96], [4.47, 0.2, 17.39], [6.26, 1.98, 17.78], [4.47, 3.7, 18.07], [6.24, 5.42, 18.37], [4.48, 7.15, 18.7], [6.25, 8.91, 19.09], [4.47, 1.6, 19.49], [6.25, 3.39, 19.87], [4.47, 5.12, 20.19], [6.25, 6.78, 20.49], [4.47, 8.51, 20.81], [6.26, 1.21, 21.14], [4.47, 3.09, 21.56], [6.26, 4.81, 22.06], [9.83, 4.81, 2.23], [8.04, 3.08, 2.73], [9.83, 1.21, 3.14], [8.04, 8.51, 3.48], [9.83, 6.78, 3.8], [8.04, 5.11, 4.1], [9.84, 3.38, 4.42], [8.04, 1.58, 4.8], [9.84, 8.91, 5.18], [8.04, 7.14, 5.57], [9.83, 5.4, 5.9], [8.04, 3.68, 6.18], [9.84, 1.94, 6.5], [8.04, 0.18, 6.88], [9.85, 7.53, 7.24], [8.03, 5.7, 7.66], [9.84, 3.95, 7.98], [8.05, 2.3, 8.29], [9.84, 0.59, 8.58], [8.07, 7.87, 8.92], [9.88, 6.03, 9.21], [8.07, 4.25, 9.87], [9.86, 2.65, 10.2], [8.06, 0.97, 10.34], [9.82, 8.26, 10.54], [8.35, 6.34, 10.94], [8.06, 8.46, 12.16], [9.8, 1.09, 12.14], [8.12, 2.93, 12.14], [9.99, 4.66, 12.06], [8.46, 6.33, 13.31], [9.84, 8.3, 13.76], [8.06, 1.0, 13.95], [9.85, 2.67, 14.07], [8.09, 4.28, 14.43], [9.88, 6.05, 15.12], [8.08, 7.88, 15.36], [9.84, 0.62, 15.71], [8.05, 2.33, 16.0], [9.84, 3.96, 16.32], [8.02, 5.72, 16.64], [9.84, 7.55, 17.06], [8.04, 0.2, 17.4], [9.84, 1.95, 17.79], [8.04, 3.69, 18.11], [9.83, 5.42, 18.39], [8.03, 7.16, 18.72], [9.83, 8.92, 19.12], [8.04, 1.59, 19.5], [9.84, 3.39, 19.87], [8.04, 5.12, 20.19], [9.83, 6.78, 20.49], [8.04, 8.51, 20.81], [9.83, 1.22, 21.15], [8.04, 3.09, 21.56], [9.83, 4.81, 22.05], [2.62, 4.84, 12.15]], "top_of_the_easiest_route_A": [[2.68, 0.61, 0.0], [0.89, 7.96, 0.0], [2.68, 6.13, 0.0], [0.89, 4.29, 0.0], [2.68, 2.72, 1.16], [0.89, 0.92, 1.52], [2.68, 8.12, 1.77], [0.89, 6.4, 1.9], [0.89, 6.4, 22.39], [2.68, 8.12, 22.52], [0.89, 0.92, 22.77], [2.68, 2.72, 23.13], [6.26, 0.61, 0.0], [4.47, 7.96, 0.0], [6.26, 6.13, 0.0], [4.47, 4.29, 0.0], [6.26, 2.72, 1.16], [4.47, 0.92, 1.52], [6.26, 8.12, 1.77], [4.47, 6.4, 1.9], [4.47, 6.4, 22.39], [6.26, 8.12, 22.52], [4.47, 0.92, 22.77], [6.26, 2.72, 23.13], [9.83, 0.61, 0.0], [8.04, 7.96, 0.0], [9.83, 6.13, 0.0], [8.04, 4.29, 0.0], [9.83, 2.72, 1.16], [8.04, 0.92, 1.52], [9.83, 8.12, 1.77], [8.04, 6.4, 1.9], [8.04, 6.4, 22.39], [9.83, 8.12, 22.52], [8.04, 0.92, 22.77], [9.83, 2.72, 23.13], [2.68, 4.81, 2.22], [0.9, 3.08, 2.72], [2.68, 1.21, 3.14], [0.9, 8.51, 3.47], [2.68, 6.78, 3.79], [0.9, 5.11, 4.08], [2.68, 3.38, 4.41], [0.9, 1.59, 4.8], [2.68, 8.9, 5.18], [0.9, 7.15, 5.56], [2.67, 5.41, 5.88], [0.9, 3.69, 6.19], [2.69, 1.95, 6.5], [0.9, 0.18, 6.88], [2.7, 7.51, 7.3], [0.92, 5.76, 7.68], [2.72, 3.99, 7.98], [0.9, 2.28, 8.26], [2.69, 0.61, 8.58], [0.91, 7.89, 8.94], [2.82, 6.03, 9.45], [0.92, 4.28, 9.66], [2.66, 2.68, 10.18], [2.7, -0.79, 10.52], [2.88, 6.58, 12.14], [0.92, 6.32, 10.88], [0.92, 8.42, 12.15], [2.62, 1.21, 12.15], [2.65, 4.27, 12.17], [0.92, 6.31, 13.41], [2.7, 8.31, 13.77], [0.88, 0.96, 13.95], [2.67, 2.67, 14.12], [0.93, 4.28, 14.63], [2.82, 6.03, 14.84], [0.91, 7.88, 15.34], [2.69, 0.6, 15.71], [0.91, 2.28, 16.04], [2.72, 3.99, 16.32], [0.92, 5.75, 16.62], [2.7, 7.51, 16.99], [0.9, 0.17, 17.41], [2.69, 1.95, 17.8], [0.9, 3.69, 18.1], [2.67, 5.41, 18.41], [0.9, 7.15, 18.73], [2.68, 8.9, 19.11], [0.9, 1.58, 19.49], [2.68, 3.38, 19.88], [0.9, 5.11, 20.21], [2.68, 6.78, 20.5], [0.9, 8.51, 20.82], [2.68, 1.21, 21.15], [0.9, 3.08, 21.56], [2.68, 4.81, 22.07], [6.26, 4.81, 2.23], [4.47, 3.08, 2.72], [6.26, 1.21, 3.13], [4.47, 8.51, 3.47], [6.26, 6.78, 3.79], [4.47, 5.11, 4.09], [6.26, 3.38, 4.41], [4.46, 1.58, 4.78], [6.26, 8.91, 5.16], [4.46, 7.15, 5.55], [6.26, 5.41, 5.89], [4.48, 3.67, 6.17], [6.25, 1.94, 6.49], [4.47, 0.19, 6.88], [6.26, 7.55, 7.21], [4.44, 5.71, 7.61], [6.26, 3.94, 7.97], [4.48, 2.31, 8.29], [6.26, 0.6, 8.59], [4.5, 7.89, 8.94], [6.26, 6.04, 9.12], [4.52, 4.25, 9.89], [6.29, 2.64, 10.21], [4.47, 0.99, 10.35], [6.27, 8.31, 10.56], [4.9, 6.34, 10.97], [4.46, 8.48, 12.14], [6.3, 1.1, 12.15], [4.54, 2.81, 12.15], [6.28, 4.55, 12.16], [4.88, 6.36, 13.34], [6.27, 8.31, 13.73], [4.47, 0.98, 13.94], [6.29, 2.64, 14.08], [4.52, 4.25, 14.4], [6.26, 6.03, 15.17], [4.5, 7.89, 15.36], [6.26, 0.6, 15.71], [4.48, 2.31, 16.0], [6.27, 3.94, 16.32], [4.45, 5.71, 16.68], [6.26, 7.54, 17.07], [4.47, 0.19, 17.42], [6.26, 1.93, 17.81], [4.48, 3.67, 18.12], [6.26, 5.41, 18.4], [4.46, 7.15, 18.74], [6.26, 8.91, 19.13], [4.47, 1.58, 19.51], [6.26, 3.38, 19.88], [4.47, 5.11, 20.2], [6.26, 6.78, 20.5], [4.47, 8.51, 20.82], [6.26, 1.21, 21.16], [4.47, 3.08, 21.56], [6.26, 4.81, 22.06], [9.83, 4.81, 2.22], [8.05, 3.08, 2.72], [9.84, 1.21, 3.14], [8.05, 8.51, 3.46], [9.84, 6.78, 3.79], [8.05, 5.11, 4.09], [9.84, 3.38, 4.42], [8.05, 1.58, 4.79], [9.84, 8.9, 5.19], [8.06, 7.15, 5.55], [9.86, 5.41, 5.88], [8.05, 3.68, 6.17], [9.84, 1.94, 6.51], [8.05, 0.18, 6.87], [9.84, 7.49, 7.29], [8.08, 5.71, 7.61], [9.82, 4.0, 7.96], [8.04, 2.29, 8.26], [9.83, 0.54, 8.56], [8.03, 7.87, 8.94], [9.74, 6.01, 9.45], [8.04, 4.26, 9.86], [9.81, 2.6, 10.02], [8.07, 0.94, 10.34], [9.84, 8.23, 10.55], [7.64, 6.33, 10.95], [8.06, 8.42, 12.14], [9.87, 1.13, 12.15], [8.1, 2.88, 12.14], [9.66, 6.35, 12.14], [7.66, 6.34, 13.35], [9.83, 8.22, 13.74], [8.07, 0.93, 13.95], [9.81, 2.59, 14.28], [8.04, 4.25, 14.43], [9.75, 6.0, 14.84], [8.03, 7.87, 15.36], [9.83, 0.53, 15.73], [8.04, 2.28, 16.04], [9.83, 4.0, 16.33], [8.09, 5.71, 16.68], [9.84, 7.48, 17.0], [8.05, 0.18, 17.42], [9.84, 1.94, 17.78], [8.05, 3.67, 18.12], [9.86, 5.4, 18.41], [8.06, 7.15, 18.74], [9.84, 8.9, 19.1], [8.05, 1.58, 19.5], [9.84, 3.37, 19.87], [8.05, 5.11, 20.2], [9.84, 6.78, 20.5], [8.05, 8.51, 20.82], [9.84, 1.21, 21.15], [8.05, 3.08, 21.56], [9.83, 4.81, 22.07], [0.88, 0.97, 10.35], [0.02, 3.85, 12.14]]}, "notes_on_the_results": {"doubts": ["For Zr in place of Cu, with one Cu vacancy, at the boundary: in this narrow cell it can travel through its periodic image, by a closed row of displaced atoms or by leaving a part of itself behind, which is no lone defect's route. Such forms, and the hops whose proposed paths do so, were set aside. ", "For Zr as an interstitial, or on a site beside an interstitial Cu atom, at the boundary: its highest hop along [001] moves 4 atoms at once, by 8.8 Å in all, in a cell only 9.1 Å wide, so its barrier may depend on that width.", "For Zr as an interstitial, or on a site beside an interstitial Cu atom, at the boundary: its highest hop along [1-50] moves 5 atoms at once, by 8.0 Å in all, in a cell only 9.1 Å wide, so its barrier may depend on that width."]}, "run_times": ["search for forms and paths on the learned potential PET-MAD, 28 runs (107 to 205 atoms): 1 to 4,413 s each on 8 vCPUs (AMD EPYC, AMD EPYC 9755).", "search for forms and paths on the learned potential PET-MAD, 5 runs (203 to 205 atoms): 42 to 18,215 s each on 16 vCPUs (AMD EPYC 9755).", "force constants on the learned potential PET-MAD, from which DFT's optimiser starts, 32 runs (203 to 205 atoms): 84 to 456 s each on 8 vCPUs (AMD EPYC 9755).", "r²SCAN relaxations of forms, paths and saddles in the DFT code, 38 runs (203 to 205 atoms): 10 to 187 s each on one H100.", "r²SCAN single point, with a search for lower electronic states, in the DFT code, 25 runs (108 to 205 atoms): 33 to 64 s each on one H100.", "PBEsol stresses of the perfect crystal, for its lattice, in the DFT code (1 atoms): 4 s on 16 vCPUs (AMD EPYC).", "PBEsol single point, with a search for lower electronic states, in the DFT code, 8 runs (203 to 205 atoms): 33 to 39 s each on one H100.", "RPBE stresses of the perfect crystal, for its lattice, in the DFT code (1 atoms): 5 s on 16 vCPUs (AMD EPYC).", "RPBE single point, with a search for lower electronic states, in the DFT code, 8 runs (203 to 205 atoms): 34 to 36 s each on one H100.", "r²SCAN single point, with a search for lower electronic states, in the DFT code (204 atoms): 47 s on one H200.", "PBEsol single point, with a search for lower electronic states, in the DFT code (204 atoms): 31 s on one H200.", "RPBE single point, with a search for lower electronic states, in the DFT code (204 atoms): 33 s on one H200.", "r²SCAN relaxations of forms, paths and saddles in the DFT code, 5 runs (107 to 108 atoms): 172 to 325 s each on 8 vCPUs (AMD EPYC 9755, Intel Xeon 6975P-C).", "PBEsol single point, with a search for lower electronic states, in the DFT code, 4 runs (107 to 108 atoms): 311 to 636 s each on 8 vCPUs (AMD EPYC, AMD EPYC 9755).", "RPBE single point, with a search for lower electronic states, in the DFT code, 4 runs (107 to 108 atoms): 339 to 738 s each on 8 vCPUs (AMD EPYC, AMD EPYC 9755).", "r²SCAN single point, with a search for lower electronic states, in the DFT code, 5 runs (107 to 108 atoms): 371 to 861 s each on 16 vCPUs (AMD EPYC, AMD EPYC 9755, Intel Xeon 6975P-C)."]}